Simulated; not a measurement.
{"formula": "Pd8BiTe2", "space_group": "Cm", "property": "Bader charges", "method": {"name": "r²SCAN, with Bader's analysis of the density", "program": "our DFT code", "known_error": "In our tests on over 100 crystals, our DFT code's and VASP's mean charges of an element differed by 0.01 e in the median, and by about 0.3 e at most, in perchlorates, where our DFT code's match a calculation with all the electrons."}, "notes": ["Sites are numbered by element in the order of the structure's list, and are given only where an element's atoms differ by 0.05 e or more.", "A Bader charge is not an oxidation state: in a salt it's usually smaller, and in an alloy it also counts how the atoms share the space.", "Our own script averages the atoms' charges, and gives any maximum of the density on a bond between two like atoms of a non-metal or metalloid to those atoms.", "Electrons between the atoms, as in an electride, count as an atom's unless the density has a maximum there.", "The values leave out spin–orbit coupling."], "structure": {"cell": {"a": 7.461, "b": 13.342, "c": 4.722, "beta": 123.86}, "sites": [["Pd", "2a", 0, 0, 0], ["Pd", "2a", 0.2606, 0, 0.7464], ["Pd", "4b", 0.1315, 0.3809, 0.9402], ["Pd", "4b", 0.3331, 0.1771, 0.1369], ["Pd", "4b", 0.3648, 0.3057, 0.6652], ["Bi", "2a", 0.5995, 0, 0.4176], ["Te", "4b", 0.0802, 0.1602, 0.38]], "relaxed_in": "r²SCAN", "starting_structure": "a calculated one from the Alexandria database"}, "values": {"mean_charges_e": {"Pd": -0.16, "Bi": 0.59, "Te": 0.34}, "charges_of_unlike_sites_e": {"Pd1": -0.17, "Pd2": -0.21, "Pd3": -0.15, "Pd4": -0.14, "Pd5": -0.16}, "mean_basin_volumes_Å3": {"Pd": 17.1, "Bi": 20.5, "Te": 19.1}}, "ground_state": {"method": "r²SCAN", "program": "our DFT code", "energy_above_hull_meV_per_atom": 18, "magnetic_order": "none"}, "run_times": {"this_property": ["Our DFT code, r²SCAN single point with Bader charges (11 atoms, 440 k-points): 21 s on 16 vCPUs (AMD EPYC)."]}}